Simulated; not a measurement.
{"property": "XPS core-level shifts at a defect", "host": "wurtzite AlN", "formula": "AlN", "space_group": "P6_3mc", "defect": "B on a site of Al next to a vacancy of N", "symbol": "B_Al–v_N(-1)", "charge": -1, "series": ["Core-level shifts of B in wurtzite AlN", "Core-level shifts of the host's atoms around a guest on a site of Al next to a vacancy of N in wurtzite AlN"], "method": "Every value is calculated by DFT, and not measured, in the plane-wave PAW program VASP 6.6.1. The cell has 160 sites, on a lattice from r²SCAN in our DFT code, with one mean-value k-point, a cutoff of 410 eV and the PAW files Al_GW, B_GW and N. The start is the lowest state of this charge in an earlier search of many sites, shapes and spins, in r²SCAN and HSE06. Its relaxation is in the meta-GGA r²SCAN, as a closed shell. That state's bonds, charges and core levels are used to choose at most three atoms, within 5.5 Å of the defect. On that structure, r²SCAN, the screened hybrid HSE06 and the GGA PBEsol give each one's binding energy as the difference of two total energies (ΔSCF), without and with a whole core hole. Its electron leaves the cell, the valence electrons relax, and the atoms and the other core electrons are held. The hole has no spin, and there is no spin–orbit coupling. Such an energy holds a constant of the PAW file, so only its shift is given, from a reference in the same supercell. Our own code aligns each cell with the perfect one by its far atoms' core levels, and takes out the potential of a charged defect's images, as Kumagai and Oba's point charges (Phys. Rev. B 89, 195205) in the crystal's calculated static permittivity. Bader charges are from critic2, with the smooth valence density summed in the whole density's basins, so they can differ from all-electron ones. The warm-ups start from neutral atoms' density, which in a charged cell draws a harmless warning from VASP's mixer (BRMIX).", "definitions": "A positive shift is to a higher binding energy. It's that between two peaks of one sample, with one Fermi level, in the limit of few defects. A defect that moves the Fermi level also moves all the peaks together, which isn't counted. A charged defect's own potential is counted, with no screening by free carriers or by a nearby defect of the other sign. The initial-state part is from the Kohn–Sham core level in the ground state, and the screening part is the rest, which is negative where the electrons screen the hole better than at the reference. The final state is the one that an SCF with a closed shell reached, and there are no satellites, widths or intensities. Few atoms lie beside a dilute defect, so a shift doesn't show that its peak could be seen. A small v is a vacancy.", "lab_check": "This method missed its lab check, whose mark was a mean miss of 25%. On 36 shifts of a host's atom with one or two known bonds changed, r²SCAN's mean miss was 0.63 eV, or 56% of the measured shifts' mean size (59% in HSE06 and 52% in PBEsol). Of the 34 that were measured at 0.3 eV or more, it gave 33 the right sign and 1 almost no shift, but it gave the smaller shift of Si–H in silicon the wrong sign. All are lines of O, C, Si, Ge or As, so no metal's line was checked, and none was measured at a lone defect in a bulk crystal. They are of the same bond at a surface, at an interface or in a film, where its strain, screening and charge differ. Our shift was too large in 13 of the 14 where our defect was charged (mostly O–H), and too small in 15 of the 22 where it was neutral. On 6 shifts between two forms of a guest, mostly in heavily doped or implanted samples, r²SCAN's mean miss was 2.55 eV (89%), with every sign right. Most of that miss is from two shifts in SiO₂ between forms of opposite charge, which it made about 2.5 times too large.", "known_error": "In our tests in r²SCAN, a cell about twice as large moved 35 shifts at 16 charged defects by a mean 0.02 eV (1.5% of their mean size) and at most 0.08, and 12 shifts at 6 neutral ones by a mean 0.04 eV (6%) and at most 0.15, at a deep defect in silicon. A cutoff of 600 eV with harder PAW files for the light elements moved 20 shifts by a mean 0.01 eV (0.7%). Like atoms' core levels in the perfect cells differ by up to 0.04 eV, and mostly by under 0.01, so a shift of under 0.1 eV means little. Searching 61 defects again, with three times the random moves, found a lower state at 7 of their 183 stable charges (4%).", "notes": ["In our test on one pair of gas molecules, the frozen core of this PAW file for B made the B 1s shift 7% larger than all-electron ΔSCF's in PySCF.", "In our tests on a few gas molecules, the frozen core of this PAW file for Al put two Al 2p shifts a mean 0.15 eV (12%) off all-electron ΔSCF's in PySCF."], "lines": [{"line": "B 1s", "atom": "B1", "which": "the defect's own B", "neighbours_in_r²SCAN": "2 N at 1.54 to 1.55 Å and 2 Al at 2.30 to 2.38 Å", "Bader_charge_in_r²SCAN_e": 0.72, "against": "the line of B_Al(0) in the same crystal", "shift_eV": {"r²SCAN": -2.42, "HSE06": -2.33, "PBEsol": -2.28}, "agreement_between_methods": "The three methods agree on the sign. They span 0.14 eV, or 6% of their mean size.", "parts_in_r²SCAN_eV": {"initial_state": -1.92, "screening": -0.5}, "alignment_and_images_included_in_r²SCAN_eV": -0.43, "reference_sites_in_r²SCAN": [{"neighbours": "4 N at 1.66 to 1.68 Å", "Bader_charge_e": 2.13}]}, {"line": "N 1s", "atom": "N3", "which": "the N whose bonds the defect changes most, or one of several such, which is on or near a site of its own, 1.5 Å from the nearest part of the defect", "neighbours_in_r²SCAN": "1 B at 1.55 Å and 3 Al at 1.90 to 1.94 Å", "Bader_charge_in_r²SCAN_e": -2.37, "against": "the line of N in the perfect crystal", "shift_eV": {"r²SCAN": 0.01, "HSE06": 0.02, "PBEsol": 0.01}, "agreement_between_methods": "The three methods agree that it's within 0.1 eV of zero. They span 0.01 eV.", "parts_in_r²SCAN_eV": {"initial_state": 0.13, "screening": -0.12}, "alignment_and_images_included_in_r²SCAN_eV": -0.48, "reference_sites_in_r²SCAN": [{"neighbours": "4 Al at 1.89 to 1.90 Å", "Bader_charge_e": -2.4}]}, {"line": "Al 2p", "atom": "Al4", "which": "the Al whose bonds the defect changes most, or one of several such, which is on or near a site of its own, 1.7 Å from the nearest part of the defect", "neighbours_in_r²SCAN": "3 N at 1.92 to 2.06 Å and 1 B at 2.30 Å", "Bader_charge_in_r²SCAN_e": 2.18, "against": "the line of Al in the perfect crystal", "shift_eV": {"r²SCAN": -0.88, "HSE06": -0.8, "PBEsol": -0.82}, "agreement_between_methods": "The three methods agree on the sign. They span 0.08 eV, or 10% of their mean size.", "parts_in_r²SCAN_eV": {"initial_state": -0.45, "screening": -0.43}, "alignment_and_images_included_in_r²SCAN_eV": -0.48, "reference_sites_in_r²SCAN": [{"neighbours": "4 N at 1.89 to 1.90 Å", "Bader_charge_e": 2.4}]}], "structure_in_r²SCAN": {"shape": "One B lies 0.91 Å from a 4-fold site of Al, with 2 N at 1.54 to 1.55 Å and 2 Al at 2.30 to 2.38 Å. A 4-fold site of N is empty, 1.99 Å from the B.", "largest_force_eV_per_Å": 0.02, "triplet_above_the_closed_shell_at_this_structure_and_k_point_eV": 1.51, "nearest_and_most_shifted_atoms": {"columns": "atom, x, y and z (Å from the defect's middle), Bader charge (e), and initial-state shift (eV; Al 2p, B 1s and N 1s) from its own site in the perfect crystal, or for one of the defect's own atoms from its reference", "rows": ["B1 0.476 0.724 0.495 +0.72 -1.92", "N2 1.062 1.873 -0.352 -2.36 +0.12", "N3 1.039 0.294 1.869 -2.37 +0.13", "Al4 -1.747 0.250 0.141 +2.18 -0.45", "Al5 -0.478 -2.466 -0.021 +1.70 -0.26", "Al6 -0.478 -0.814 -2.322 +1.76 -0.29", "Al7 -0.534 2.841 0.123 +2.40 -0.31", "Al8 1.076 2.039 2.611 +2.40 -0.23", "Al9 -0.482 -0.678 2.546 +2.39 -0.29", "N10 -0.500 2.904 2.031 -2.39 -0.34", "N11 2.780 -0.808 -0.519 -2.32 -1.83", "N12 -0.475 -2.463 1.925 -2.40 -0.18", "N13 -3.476 -0.691 -0.461 -2.39 -0.52", "N14 1.061 0.122 -2.944 -2.40 -0.41", "N15 -2.060 0.187 2.053 -2.40 -0.62", "Al16 2.647 2.812 0.127 +2.40 -0.28", "N17 -2.076 2.016 -0.535 -2.40 -0.68", "Al18 2.641 -0.746 -2.326 +2.39 -0.89", "Al19 2.646 -2.503 0.069 +2.40 -0.96", "Al20 4.200 0.143 0.073 +2.40 -0.91", "N21 2.635 -2.539 -3.001 -2.40 -0.53", "N22 4.210 -3.453 -0.489 -2.40 -0.55"]}, "references": {"B_Al(0)": "One B lies on a 4-fold site of Al, with 4 N at 1.66 to 1.68 Å."}, "primitive_cell_Å": ["3.1071 0.0000 0.0000", "-1.5536 2.6908 0.0000", "0.0000 0.0000 4.9789"], "supercell_matrix": [[-4, 0, 0], [1, -2, 2], [2, 5, 0]], "nearest_image_Å": 12.4}, "run_times": ["r²SCAN relaxation in VASP, with core levels and a triplet's single point, 2 runs (159 to 160 atoms): 589 to 602 s each on 16 vCPUs (AMD EPYC).", "r²SCAN relaxation of the perfect cell in VASP, with core levels (160 atoms): 205 s on 16 vCPUs (AMD EPYC).", "r²SCAN single point in VASP, and its Bader charges in critic2, 3 runs (159 to 160 atoms): 245 to 316 s each on 16 vCPUs (AMD EPYC, Intel Xeon).", "r²SCAN single points without a core hole and with each, in VASP, from a semilocal warm-up, 4 runs (159 to 160 atoms): 252 to 757 s each on 16 vCPUs (AMD EPYC).", "HSE06 single point without a core hole, in VASP, from a semilocal warm-up, 3 runs (159 to 160 atoms): 419 to 627 s each on 16 vCPUs (AMD EPYC, Intel Xeon).", "HSE06 single point with a core hole, in VASP, from a semilocal warm-up, 6 runs (159 to 160 atoms): 383 to 593 s each on 16 vCPUs (AMD EPYC).", "PBEsol single points without a core hole and with each, in VASP, from a semilocal warm-up, 4 runs (159 to 160 atoms): 89 to 405 s each on 16 vCPUs (AMD EPYC, Intel Xeon).", "PBEsol single point without a core hole, in VASP, from a semilocal warm-up (160 atoms): 59 s on 16 vCPUs (Intel Xeon)."]}